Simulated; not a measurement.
{"what": "Modifying a surface, as before an etch: H replaced by Br, on 4H-SiC(000-1), with one H on each top C atom", "coverage": "9 exchanges in the cell, which is 9.2 per nm², or 3/4 for each (1×1) cell of the unreconstructed face", "series": "The coverage changes, through 1, 3, 6, 9 and 12 in the cell.", "method": "Plane-wave PAW DFT in our DFT code, with a smooth cutoff centred on 570 eV, a Γ-centred 3×3 mesh, a dipole correction, and Gaussian smearing of 0.02 eV, extrapolated to zero. Slabs and gases were relaxed in r²SCAN+rVV10. RPBE, rev-vdW-DF2 and HSE06 are single points on the r²SCAN+rVV10 structures and lattice, and of those only rev-vdW-DF2 has dispersion. The cell keeps the untreated lattice, so a modified layer can be strained. Energies have no zero-point, thermal or spin–orbit terms, and none is a barrier. Each slab's energy had a search for lower electronic states, spin-polarised ones included (a lighter one in HSE06). Each gas is the lowest of a few shapes, in each functional's own lowest spin, which needn't be the measured ground state.", "starting_surface": "C₄₈H₂₄Si₄₈, over 98.3 Å². The slab was cut from the bulk crystal, with 4 bilayers and an H-capped back. The lowest bilayer and its H are held. It ends on a hexagonally stacked bilayer, which is one of this polytype's two sorts of terrace.", "search": "Basin hopping with short anneals, on the learned potentials PET-MAD-XS and PET-MAD-S (1.6), which have no spin, tried 13,330 structures, with the added atoms on the surface, in its bonds and beneath it. From the lowest, 200 more were tried on another learned potential. The lowest structures at a lower coverage (repeated at other sites) and with other added elements were also tried here, first on a learned potential. The surface's own atoms could move, but none was added or lost beyond the exchange, which fixes only the net composition. A structure didn't count if a molecule had come off (but for a hydride that hydrogen bonds hold), if two like added atoms had bonded, if one lay among the held atoms, or if it stood over 6 Å above the starting top. DFT calculated 12 of them and relaxed 8, with PET-MAD-S choosing the optimiser's steps. The lowest in this cell needn't be the real surface's form, nor one that it can reach.", "known_errors": "This kind's check against measurements passed for structures, and missed for energies and levels. In r²SCAN+rVV10, 25 bond lengths of adatoms on metals, Si and Ge were off by a mean 1.3% (0.03 Å), and the commonest site was right in all 30 layers, though for I on Ni(100) the lowest structure was a rebuilt one, and not the measured overlayer. It overbound H, O, Cl and I on metals by a mean 12% of the bond to the free atom (0.41 eV in 14 cases, against a mark of 8%), and by 28% in the four with a halogen. On those 14, rev-vdW-DF2 erred by 12% and RPBE by 5%. They take the lowest calculated coverage, which can be below the measured one. In r²SCAN+rVV10, eight changes of a work function, ionisation energy or electron affinity were off by a mean 38% (0.51 eV, against a mark of 25%), and 11 of 12 measured signs were right. The largest error was 87% (2.6 eV), for O on diamond, where the search found a rebuilt layer that the real surface needn't have. No binding energy was checked on a semiconductor. Against nine measured enthalpies of reactions among main-group gases, the bare electronic energies were off by a mean 2% (0.16 eV) in r²SCAN+rVV10, 8% in RPBE, 5% in rev-vdW-DF2 and 2% in HSE06. Against four of tungsten's fluorides, which also lack spin–orbit coupling, r²SCAN+rVV10 overbound by a mean 7% (0.9 eV). Removal energies haven't been checked against measurements, and aren't etch rates. They can jump by several eV between coverages, with how well the hole heals. Of about 1,600 whose remaining atoms another calculation also reached, a fifth were over 10% lower with the rest in its lowest known form. RPBE's removal energies can be far below the others'. In one test each on Si, TiN and HfO₂, relaxing the slabs in RPBE at its own volume raised them by 1, 5 and 19% (up to 0.65 eV), which closed under a fifth of that difference. A second search, twice as hard and from another seed, ended over 0.05 eV a cell above or below the first in 3 of 78 plain overlayers, and in 33 of 76 rebuilt layers. Those 33 differed by a median 3% of the mean reaction energy (0.04 eV), and four by over 10%. On the same structures and one k-point, VASP differed from our DFT code by a mean 0.7% in both 173 reaction energies (0.01 eV) and 100 removal energies (0.03 eV). Lower structures can still have been missed. A rebuilt layer's shift of levels depends on the structure that its search ended in, which all the methods share. In 76 such layers a second search moved it by a mean 22% (0.24 eV) in r²SCAN+rVV10, and by up to 2 eV, with a change of sign. It moved 78 plain overlayers' shifts by a mean 4%, and seven of those by 0.05 to 0.5 eV.", "lowest_structure_in_r²SCAN+rVV10": "Back bonds broken in the cell, besides those of the atoms that were exchanged: 27. Added atoms that lie beneath a neighbour: 0. Atoms other than H, N, O, S and halogens that lie over 1.2 Å from the starting places that they best match: 12 C (up to 2.0 Å) and 12 Si (up to 1.8 Å). With so many moved, another matching of the atoms could give far fewer broken and new bonds. New bonds among the surface's own atoms: 12 C–C and 15 C–Si.", "reaction_energies_eV (negative is downhill)": [{"reaction": "H(surface) + HBr(g) → Br(surface) + H₂(g)", "mean_from_the_starting_surface": {"r²SCAN+rVV10": 1.32, "RPBE": 1.74, "rev-vdW-DF2": 1.15, "HSE06": 1.61}, "methods_on_its_sign": "they agree", "mean_from_6_to_9_in_the_cell": {"r²SCAN+rVV10": 2.34, "RPBE": 2.82, "rev-vdW-DF2": 2.03, "HSE06": 2.59}}, {"reaction": "H(surface) + 1/2 Br₂(g) → Br(surface) + 1/2 H₂(g)", "mean_from_the_starting_surface": {"r²SCAN+rVV10": 0.8, "RPBE": 1.26, "rev-vdW-DF2": 0.7, "HSE06": 1.07}, "methods_on_its_sign": "they agree"}], "taking_off_an_atom": {"about": "The energy to take one atom of the surface into the gas, alone or with ligands from within 5 Å. PET-MAD-S ranked up to 12 unlike atoms that have enough within that reach, mostly with only their own and the nearest others, and DFT relaxed what the easiest of those left behind. That had no further search, so each value is an upper bound on its reaction's energy in this cell. A lone atom was taken from a modified site. Bonds and moves are net changes, since a like atom can drop into the hole. Only these products were tried.", "from_this_surface": [{"leaves_as": "SiBr(g)", "its_unpaired_electrons_in_r²SCAN+rVV10": 1, "energy_eV": {"r²SCAN+rVV10": 4.53, "RPBE": 2.56, "rev-vdW-DF2": 4.15, "HSE06": 4.15}, "methods_on_the_sign": "they agree", "bonds_cut": {"C–Si": 3, "Si–H": 1, "Si–Br": 1}, "net_bonds_gained_by_the_rest": {"C–H": 1, "Si–Br": 1}, "its_ligands": "It had none of its 1 ligand, and took 1 from other atoms.", "atoms_tried": 10, "largest_move_of_the_rest_Å": 1.92}, {"leaves_as": "SiBr₄(g)", "its_unpaired_electrons_in_r²SCAN+rVV10": 0, "energy_eV": {"r²SCAN+rVV10": 4.26, "RPBE": 0.88, "rev-vdW-DF2": 4.1, "HSE06": 3.58}, "methods_on_the_sign": "they agree", "bonds_cut": {"Si–Br": 3, "C–Si": 3}, "its_ligands": "It had 1 of its 4 ligands, and took 3 from other atoms.", "atoms_tried": 11, "largest_move_of_the_rest_Å": 0.78, "doubts": ["Some of these results are doubtful; see the notes after them."], "notes_on_the_results": {"doubts": ["In RPBE the program warned of: unconfirmed state.", "In rev-vdW-DF2 the program warned of: unconfirmed state."]}}, {"leaves_as": "CBr₄(g)", "its_unpaired_electrons_in_r²SCAN+rVV10": 0, "energy_eV": {"r²SCAN+rVV10": 8.84, "RPBE": 4.97, "rev-vdW-DF2": 7.82, "HSE06": 7.89}, "methods_on_the_sign": "they agree", "bonds_cut": {"C–Si": 3, "C–C": 1, "Si–Br": 4}, "net_bonds_gained_by_the_rest": {"Si–Si": 2, "C–Si": 1}, "its_ligands": "It had none of its 4 ligands, and took 4 from other atoms.", "atoms_tried": 11, "largest_move_of_the_rest_Å": 0.83}], "from_the_starting_surface": [{"leaves_as": "Si(g)", "its_unpaired_electrons_in_r²SCAN+rVV10": 2, "energy_eV": {"r²SCAN+rVV10": 12.43, "RPBE": 11.65, "rev-vdW-DF2": 12.36, "HSE06": 12.65}, "methods_on_the_sign": "they agree", "bonds_cut": {"C–Si": 4}, "atoms_tried": 1, "largest_move_of_the_rest_Å": 0.59, "with_the_rest_in_its_lowest_known_form": {"about": "Another calculation reached a lower structure of the remaining atoms, by taking SiH₄ off the surface with added H (4 in the cell). Getting there from this one may take several hops, which weren't calculated.", "energy_eV": {"r²SCAN+rVV10": 11.87, "RPBE": 10.19, "rev-vdW-DF2": 10.94, "HSE06": 11.71}}}]}, "the_modified_layer": {"about": "All in r²SCAN+rVV10, as means over each group. For the surface's own atoms, two numbers are the values before and after the modification. Bonds are judged by distance. A back bond joins two of the starting surface's atoms, other than H and terminal groups, and counts as broken once it's 25% longer or another atom has gone into it. ICOHP (more negative for a stronger covalent bond, and not a bond energy) and the bond order ICOBI come from our DFT code's own, still provisional projection, and compare only between bonds of the same elements. Bader's charges are left out where their basins are in doubt. Löwdin's depend on the projection, and show only trends.", "added_atoms": [{"atoms": "9 Br, bonded to 1 Si", "height_over_those_Å": 2.18, "Bader_charge_e": -0.7, "Löwdin_charge_e": -0.14, "Br–Si": {"length_Å": 2.2, "range_Å": [2.18, 2.24], "ICOHP_eV": -6.97, "ICOBI": 0.93}}], "lowest_and_highest_added_atom_over_the_starting_top_Å": [0.86, 0.92], "mean_distance_to_the_nearest_like_added_atom_Å": {"Br": 3.08}, "the_surface's_atoms": [{"atoms": "9 Si, bonded to 1 Br of the added atoms", "rise_Å": 0.4, "Bader_charge_e": [2.91, 2.84], "change_of_Löwdin_charge_e": -0.12, "back_bonds_an_atom": {"before": 4.0, "kept": 1.8, "broken": 2.2, "new": {"C": 1.2}}, "kept_back_bonds": {"to": "C", "length_Å": [1.873, 1.885], "ICOHP_eV": [-7.27, -7.01], "ICOBI": [0.843, 0.825]}}], "broken_back_bonds_in_the_cell": 27}, "levels_eV": {"about": "The edges are the highest filled and lowest empty levels on the mesh, from the vacuum over the top face. The whole slab's are often states of its untreated back, so the upper half's take only levels with a third or more of their weight above about the starting slab's middle, and can jump by 1 eV or more as a level crosses that share. They are a thin slab's, which may be surface states, and aren't the bulk's ionisation energy or electron affinity.", "edges": {"r²SCAN+rVV10": {"before": {"whole_slab": [-4.09, -1.16], "upper_half": [-4.09, -1.16]}, "after": {"whole_slab": [-5.15, -3.57], "upper_half": [-5.15, -3.57]}}, "HSE06": {"before": {"whole_slab": [-4.46, -0.96], "upper_half": [-4.46, -0.96]}, "after": {"whole_slab": [-5.57, -3.41], "upper_half": [-5.57, -3.41]}}}, "rise_of_the_vacuum_level_over_the_held_atoms'_potential": {"r²SCAN+rVV10": 2.4, "RPBE": 2.24, "rev-vdW-DF2": 2.21, "HSE06": 2.44}}, "other_structures": {"others_that_r²SCAN+rVV10_relaxed_to_within_0.01_to_0.2_eV_a_cell": 1, "some_with_other_sites_or_bonds (which needn't be the next lowest)": [{"r²SCAN+rVV10_energy_above_this_one_eV_a_cell": 0.35, "added_atoms": "9 Br bonded to 1 C. Broken bonds of the surface's own: 0."}]}, "structure": {"about": "Relaxed in r²SCAN+rVV10, in Cartesian Å, and without its 72 deepest atoms.", "cell": [[10.652, 0.0, 0.0], [-5.326, 9.225, 0.0], [0.0, 0.0, 30.0]], "added": ["Br 8.86 3.08 13.66", "Br 3.73 9.21 13.64", "Br 5.80 1.57 13.63", "Br 0.97 4.47 13.63", "Br 1.41 1.27 13.62", "Br 0.82 7.72 13.62", "Br -2.02 6.53 13.61", "Br 6.16 4.66 13.60", "Br 3.59 6.13 13.60"], "others": ["H 3.55 3.12 12.89", "H 6.17 7.69 12.89", "H -1.70 9.20 12.85", "Si 8.88 3.08 11.47", "Si 3.57 9.22 11.45", "Si 6.17 1.54 11.45", "Si 0.90 4.60 11.44", "Si 0.95 1.51 11.44", "Si 0.88 7.69 11.43", "Si -1.80 6.19 11.43", "Si 3.56 3.08 11.43", "Si 6.21 7.69 11.43", "Si 6.21 4.62 11.42", "Si 3.56 6.15 11.42", "Si -1.76 9.22 11.40", "C -0.89 4.62 10.86", "C -0.87 1.54 10.85", "C 7.10 0.01 10.84", "C 7.10 3.07 10.83", "C 1.78 6.15 10.81", "C 1.78 3.07 10.79", "C 4.43 7.69 10.78", "C 7.09 6.15 10.77", "C 4.44 4.62 10.77", "C -0.88 7.69 10.76", "C -3.54 9.21 10.75", "C 4.43 1.54 10.75", "C -0.88 1.54 9.21", "C -0.89 4.62 9.21", "C 7.10 0.00 9.20", "C 7.10 3.07 9.19", "C 1.77 6.15 9.18", "C 1.77 3.07 9.16", "C 4.43 7.69 9.16", "C 7.10 6.15 9.15", "C 4.44 4.62 9.15", "C -0.88 7.68 9.14", "C -3.55 9.22 9.14", "C 4.43 1.54 9.14"]}, "run_times": ["r²SCAN+rVV10 relaxation of the starting surface in our DFT code, with other functionals' single points (120 atoms): 1,054 s on 16 vCPUs (Intel Xeon).", "r²SCAN+rVV10 relaxations of a gas in our DFT code, with other functionals' single points, 7 runs (1 to 5 atoms): 29 to 578 s each on 8 vCPUs (AMD EPYC, Intel Xeon).", "relaxations with the treatment undone, on the learned potential PET-MAD-S (1.6): 115 s on 16 vCPUs (Intel Xeon).", "r²SCAN+rVV10 relaxations of the surfaces that products leave behind, in our DFT code, with other functionals' single points, 3 runs (115 to 119 atoms): 2,615 to 7,494 s each on 16 vCPUs (AMD EPYC 9755, Intel Xeon, Intel Xeon 6975P-C).", "HSE06 single points in our DFT code, from r²SCAN+rVV10's states, 3 runs (118 to 120 atoms): 42 to 105 s each on one H100.", "basin hopping on the learned potentials PET-MAD-XS and PET-MAD-S (1.6), 2 runs (120 atoms): 2,435 to 2,520 s each on 16 vCPUs (AMD EPYC).", "random changes to structures, with no calculation: 9 s on 4 vCPUs (AMD EPYC).", "relaxations with a learned potential, and not DFT, 3 runs (120 atoms): 1 to 9 s each on one shared H100.", "r²SCAN+rVV10 relaxations of a coverage's candidates in our DFT code, with other functionals' single points (120 atoms): 1,382 s on 16 vCPUs (AMD EPYC)."]}